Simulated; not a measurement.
{"formula": "K2PaNp2Se6", "space_group": "C2/m", "property": "refractive index and optical absorption", "method": {"name": "r²SCAN+rVV10 by independent particles, moved to HSE06's gap, without excitons, local fields, phonons or spin–orbit coupling", "program": "dft", "known_error": "We have no test on magnets, and in our tests on 54 other crystals with direct gaps over 1.2 eV, it missed the refractive index measured below the gap by 3% on average."}, "notes": ["Spin–orbit coupling, which is left out, splits a partly filled f shell, and may change the gap and this spectrum markedly.", "The onsets share the error of HSE06's gap. We have no test on such magnets, and in our tests on four magnetic dioxides of actinides HSE06 missed the measured gap by 0.3 eV on average.", "The remaining notes are on the crystal's structure and ground state.", "Few compounds of Pa have been made, so a missing competing phase is likelier than usual.", "A partly filled 5f shell has several states in r²SCAN, and a calculation can end in one that is up to 0.1 eV per atom above the lowest, with another gap and another ranking of the magnetic orders.", "The ground state's moments on protactinium and neptunium are the spins alone, without the orbital moments that spin–orbit coupling brings. The real moments on protactinium and neptunium, and their order, may be quite different, or they may vanish.", "r²SCAN puts the filled 5f levels of protactinium and neptunium too high and the empty ones too low, so the real gap may be much wider than r²SCAN's.", "With spin–orbit coupling a gap in r²SCAN+rVV10 is usually too narrow, so it needn't be nearer the real one than the gap without.", "r²SCAN+rVV10 can choose the wrong magnetic order, or give one to a crystal that really has none."], "caution": "The crystal's structure or ground state is in some doubt; see the notes after the results.", "values": {"refractive_index_at_long_wavelengths": 2.31, "electronic_permittivity": 5.33, "refractive_index_at_589_nm": 2.56, "refractive_index_at_589_nm_by_polarisation": {"perpendicular to the ab plane": 2.18, "at 34° from a": 2.69, "at 34° from b": 2.78}, "birefringence_at_long_wavelengths": 0.346, "birefringence_at_589_nm": 0.604, "abbe_number": null, "onset_of_direct_absorption_at_1_per_μm_eV": 2.19, "onset_above_band_gap_eV": 0.07, "onset_of_direct_absorption_at_10_per_μm_eV": 2.79, "direct_absorption_at_589_nm_per_μm": 0, "efficiency_of_an_ideal_solar_cell_0.5_μm_thick_by_direct_absorption_percent": 16.5}, "structure": {"cell": {"a": 7.385, "b": 12.727, "c": 8.011, "beta": 107.98}, "sites": [["K", "4g", 0, 0.1688, 0], ["Pa", "2c", 0, 0, 0.5], ["Np", "4h", 0, 0.3341, 0.5], ["Se", "4i", 0.2547, 0, 0.2925], ["Se", "8j", 0.2323, 0.1636, 0.7069]], "relaxed_in": "r²SCAN+rVV10", "starting_structure": "a calculated one from the Alexandria database"}, "ground_state": {"method": "r²SCAN+rVV10", "program": "dft", "energy_above_hull_meV_per_atom": 23, "magnetic_order": "antiferromagnetic"}, "notes_on_the_results": {"notes": ["Every transition is moved up by 1.35 eV, which makes the least direct gap 2.12 eV, as in HSE06. That is also its band gap.", "The transition across r²SCAN+rVV10's least direct gap is forbidden or nearly so: its Kane energy 2|p|²/m is under 0.01 eV. The first transition at that point whose mean Kane energy is 1 eV or more lies 0.65 eV higher.", "Some polarisation reaches 1 per μm at 2.16 eV, and at 2.48 eV all of them do, a spread of 0.32 eV. The first polarisation lies at 20° from a and the last nearly perpendicular to the ab plane, 75° apart. In between, the strongest absorption falls back to 1.7 per μm, at 2.40 eV.", "Up to 9 eV, the mean ε₂, smoothed by 0.1 eV, has peaks of 4.7 at 2.9 eV, 5.4 at 5.5 eV and 6.9 at 8.5 eV.", "The mean index rises by 0.2264 from 656 to 486 nm, for an Abbe number of 6.9, which doesn't count, since the crystal absorbs at or near those wavelengths.", "Sunlight (AM1.5G) offers 12.1 mA/cm² above the band gap of 2.12 eV, of which a film 500 nm thick on a mirror, with no reflection at its front, absorbs 9.9. With only the radiative loss of a perfect absorber with that gap, a film's efficiency would be 16.5%. That is as uncertain as the absorption near the edge.", "The shift exceeds the gap that it corrects, so the strength of the absorption near the edge is uncertain. Where that absorption is strong, the index is uncertain too, even at long wavelengths. In a magnet one shift for all transitions is crude, and those within an ion's own shell, which colour many such crystals, are missing. Its magnetic order, with its orbitals, has less symmetry than the given structure, and so adds to any difference between polarisations. Domains, or warmth, would average that part out. With Pa and Np, spin–orbit coupling could lower the edge by anything from almost nothing to about 1.2 eV, and no value from this spectrum is corrected for that. If p, d or f levels of Pa and Np form a band edge, spin–orbit coupling mixes them, which can brighten a weak or forbidden transition, though not one that parity forbids, and can shrink the spread between polarisations. r²SCAN+rVV10 misplaces the f levels of Pa and Np, so the transitions from or to them are unreliable.", "The remaining notes are on the crystal's structure and ground state.", "The ground state's band edges weren't searched for again with spin–orbit coupling, so its gap with that may be too wide."]}, "run_times": {"this_property": ["HSE06 single point with band energies, with its SCF unconverged, 2 runs (22 atoms, 12 k-points, bands at 6 k-points, spin-polarised): 3.8 to 8.7 min each on 32 vCPUs (Intel Xeon).", "PBEsol+U single point, with its SCF unconverged (22 atoms, 4 k-points, spin-polarised): 4.0 min on 16 vCPUs (AMD EPYC).", "PBEsol+U single point (22 atoms, 4 k-points, spin-polarised): 2.6 min on 16 vCPUs (AMD EPYC).", "PBEsol+U single point (22 atoms, 4 k-points, spin-polarised): 36 s on 4 vCPUs (AMD EPYC).", "PBEsol+U search for the lowest filling of the orbitals (22 atoms, 4 k-points, spin-polarised, light settings): 4.3 min on 4 vCPUs (Intel Xeon).", "HSE06 single point with band energies (22 atoms, 12 k-points, bands at 6 k-points, spin-polarised): 31 min on 32 vCPUs (Intel Xeon).", "r²SCAN+rVV10 single point with independent-particle optics, with its SCF unconverged, 4 runs (22 atoms, 64 k-points, spin-polarised): from 15 min (196 empty bands) to 74 min (1 k-point for the optics, 108 empty bands) on 16 vCPUs, summing to 2.6 h.", "r²SCAN+rVV10 single point with independent-particle optics, 2 runs (22 atoms, 64 k-points, spin-polarised): 72 min (1 k-point for the optics, 108 empty bands) and 1.9 h (196 empty bands, k·p interpolation between the k-points) on 32 vCPUs.", "Together these used 167 vCPU-hours."]}}